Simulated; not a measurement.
{"formula": "La2AgP2O", "space_group": "C2/m", "property": "doping limits", "method": {"name": "r²SCAN supercells of the charged native defects, at one k-point, corrected for their size, and set against HSE06's band edges", "program": "VASP 6.6.1, with our DFT code for the band edges and the permittivity, and pydefect 0.10.1 for the correction", "known_error": "Where two crystals' limits differed by 0.75 eV or more, the one with the lower value had reached the higher measured carrier density in 26 of 26 p-type pairs, mostly against three oxides, and 36 of 47 n-type ones, and in wide gaps the limits can be too hopeful by 0.7 eV or more."}, "notes": ["A limit is the Fermi level at which the first of these native defects costs nothing, and says nothing of whether a dopant dissolves or is shallow.", "The remaining notes are on the crystal's structure and ground state.", "r²SCAN puts Cu's and Ag's filled d levels too high, so such a compound's gap is typically 0.6 to 1.1 eV too narrow, and can close."], "caution": "Some of these results are doubtful; see the notes after them.", "values": {"host_band_gap_eV": 0.58, "p_type_limit_above_valence_band_eV": -0.48, "n_type_limit_below_conduction_band_eV": -0.18, "growth_for_these_limits": "the best for each doping"}, "structure": {"cell": {"a": 15.312, "b": 4.34, "c": 10.157, "beta": 131.01}, "sites": [["La", "4i", 0.1339, 0, 0.3119], ["La", "4i", 0.1726, 0, 0.7307], ["Ag", "4i", 0.4109, 0, 0.1223], ["P", "4i", 0.1517, 0, 0.0312], ["P", "4i", 0.454, 0, 0.55], ["O", "4i", 0.278, 0, 0.6286]], "relaxed_in": "r²SCAN", "starting_structure": "a calculated one, made by putting other elements into a structure from the Materials Project or the Crystallography Open Database and relaxing it with the learned potential PET-OMat"}, "ground_state": {"method": "r²SCAN", "program": "our DFT code", "energy_above_hull_meV_per_atom": 6, "magnetic_order": "none"}, "notes_on_the_results": {"notes": ["The limits are from vacancies of La, Ag, P and O; the vacancy of a whole P₂ group; interstitial La, Ag, P and O; the antisites La on Ag, La on P, La on O, Ag on La, Ag on P, Ag on O, P on La, P on Ag, P on O, O on La, O on Ag and O on P. Net charges are in brackets, with any spin. The elements' usual charges are no guide here, so each is taken with its electrons paired at growing charges of both signs, up to one that is too great for it, and beyond 4 only as far as its ions' full charges lead. One that involves only La keeps its usual charge, though. Unpaired electrons are tried where one of those states has a level for them. A listed state needn't be the defect's stable one anywhere in the gap, and at a high charge may include carriers that the host traps beside it. A defect that rebuilds its bonds in a way that wasn't calculated may cost less, which would make a limit too hopeful. No group was calculated as an interstitial. The supercell has 48 atoms, and its images lie 10.0 Å apart. There, at one mean-value k-point, away from Γ, VASP relaxed 269 defect structures with PBEsol, and then, with r²SCAN, each defect's best at each charge that it held. A relaxation stops, often at its first step in the second functional, once it is predicted to gain under 4 meV more in the first or 8 meV in the second, and that gain is counted. One that runs out of steps may have up to 50 meV left. The size correction (after Kumagai and Oba) uses a static permittivity of 23 to 30 by axis, from our DFT code's perturbation theory with r²SCAN. That functional gives this crystal a direct gap of only 0.41 eV, so the permittivity is a rough one, from a coarse k-mesh that avoids the points of high symmetry.", "Aligned by the mean electrostatic potential, HSE06's valence-band top lies 0.21 eV below r²SCAN's, and its conduction-band bottom 0.01 eV above r²SCAN's, whose gap is 0.35 eV with the supercell's settings. The chemical potentials are bounded by the crystal's competing phases, calculated in our DFT code with r²SCAN at 0 K, and by O₂ at 1000 K and 1 bar, with free energies from CODATA and the NIST-JANAF tables. Any lower form of its own formula is ignored. These energies put the crystal 6 meV per atom above its competing phases of other formulas, which is within the functional's error, so it is taken as level with them, which narrows the chemical potentials' range or fixes them.", "p-type limit: −0.48 eV, counted from the valence-band top into the gap, and so inside the band. Only with the Fermi level there would P on Ag (2+) cost nothing. This is with chemical potentials, counted from the elements at 0 K, of −3.37 eV for La, 0.00 eV for Ag, −0.28 eV for P and −4.04 eV for O, in equilibrium with elemental Ag, solid LaP from the Materials Project, solid LaPO₄ from the Materials Project and solid La₄P₃O₄ (structure by analogy). The limit depends on how stable solid La₄P₃O₄ really is, for which only a predicted structure was used.", "In that growth, with the Fermi level at the valence-band top, the formation energies, in the order in which the donors would pin it, are 0.97 eV for P on Ag (2+), 0.67 eV for interstitial Ag (+), 2.08 eV for P on O (3+), 0.72 eV for interstitial P (+), 2.37 eV for Ag on O (3+), 2.44 eV for interstitial La (3+), 1.64 eV for the O vacancy (2+), 1.80 eV for La on Ag (2+), 2.79 eV for the P vacancy (3+), 2.02 eV for Ag on P (2+), 5.16 eV for La on O (5+), 5.20 eV for La on P (5+, spin 1/2), 2.10 eV for the P vacancy (2+, spin 1/2), 2.19 eV for Ag on O (2+, spin 1/2), 6.57 eV for La on P (6+), 1.11 eV for the P vacancy (+), 1.13 eV for P on Ag (+, spin 1/2), 4.59 eV for La on O (4+, spin 1/2), 2.30 eV for P on O (2+, spin 1/2), 4.77 eV for La on P (4+), 2.62 eV for interstitial O (2+), 4.33 eV for interstitial P (3+), 2.89 eV for interstitial La (2+, spin 1/2), 4.69 eV for interstitial Ag (3+), 4.77 eV for La on O (3+), 1.63 eV for O on P (+), 1.64 eV for the O vacancy (+, spin 1/2), 3.52 eV for the P₂ vacancy (2+), 3.96 eV for P on La (2+), 5.95 eV for La on P (3+, spin 1/2), 4.14 eV for interstitial Ag (2+, spin 1/2), 2.09 eV for interstitial O (+, spin 1/2), 4.28 eV for Ag on La (2+), 6.84 eV for O on La (3+), 2.30 eV for P on O (+), 2.33 eV for Ag on O (+), 2.35 eV for Ag on P (+, spin 1/2), 5.55 eV for O on La (2+, spin 1/2), 6.12 eV for La on P (2+), 3.50 eV for P on La (+, spin 1/2), 3.65 eV for Ag on La (+, spin 1/2), 3.68 eV for the P₂ vacancy (+, spin 1/2), 5.45 eV for O on La (+) and 6.63 eV for La on P (+, spin 1/2). Where a defect costs more at a greater charge, by these energies it never takes that charge with the Fermi level in the gap. P on Ag (2+) has 3 P at 2.20 to 2.34 Å, where Ag had 3 P at 2.47 to 2.51 Å, and lies 0.4 Å off the site.", "n-type limit: −0.18 eV, counted from the conduction-band bottom into the gap, and so inside the band. Only with the Fermi level there would the Ag vacancy (−) cost nothing. By HSE06's edges that is too near the edge to tell whether n-type doping is hindered. This is in the same growth.", "In that growth, with the Fermi level at the conduction-band bottom, the formation energies, in the order in which the acceptors would pin it, are 0.18 eV for the Ag vacancy (−), 1.66 eV for the La vacancy (3−), 1.53 eV for P on Ag (2−), 1.59 eV for interstitial O (2−), 2.44 eV for O on Ag (3−), 1.69 eV for Ag on La (2−), 3.51 eV for P on La (4−), 4.85 eV for O on La (5−), 3.03 eV for O on La (3−), 2.21 eV for the La vacancy (2−, spin 1/2), 3.37 eV for P on La (3−, spin 1/2), 3.95 eV for interstitial Ag (3−), 1.44 eV for interstitial P (−), 2.92 eV for P on La (2−), 3.37 eV for O on La (2−, spin 1/2), 1.77 eV for interstitial Ag (−), 3.56 eV for Ag on P (2−), 1.79 eV for O on P (−), 1.81 eV for P on O (−), 1.88 eV for O on Ag (−), 2.97 eV for P on La (−, spin 1/2), 3.11 eV for Ag on P (−, spin 1/2), 8.07 eV for La on P (2−), 4.04 eV for O on La (−) and 7.65 eV for La on P (−, spin 1/2). Where a defect costs more at a greater charge, by these energies it never takes that charge with the Fermi level in the gap. For P on La (6−) there is only a rough estimate from PBEsol, by which it would pin the Fermi level later. Around the Ag vacancy (−), its 3 nearest P (at first 2.47 to 2.51 Å away) move about 0.05 Å inwards.", "The Ag vacancy (+), the O vacancy (4+), the O vacancy (3+), the P₂ vacancy (4+), the P₂ vacancy (3+), interstitial P (2+), interstitial O (4+), interstitial O (3+), La on Ag (4+), La on Ag (3+), Ag on La (4+), Ag on La (3+), Ag on P (4+), Ag on P (3+), P on La (4+), P on La (3+), P on Ag (4+), P on Ag (3+), O on Ag (+), O on P (3+) and O on P (2+) are left out, since each doesn't hold that charge here, and takes electrons from the valence band or from distant atoms. La on O (+), the Ag vacancy (3−), the Ag vacancy (2−), the P vacancy (−), the O vacancy (2−), the O vacancy (−), the P₂ vacancy (2−), the P₂ vacancy (−), interstitial Ag (2−), interstitial P (3−), interstitial P (2−), interstitial O (4−), interstitial O (3−), La on Ag (2−), La on Ag (−), La on P (4−), La on P (3−), La on O (−), Ag on La (4−), Ag on La (3−), Ag on P (4−), Ag on P (3−), Ag on O (−), P on Ag (4−), P on Ag (−), P on Ag (3−), P on O (3−), P on O (2−), O on La (4−), O on P (3−) and O on P (2−) are left out, since each doesn't hold that charge here, and gives electrons to the conduction band or to distant atoms. Whether a defect holds a charge was tested only in PBEsol or r²SCAN, so a state that is left out might be held with the Fermi level between r²SCAN's band edge and HSE06's. The p-type limit lies beyond r²SCAN's own band edge, so such a state could pin the Fermi level sooner. A hole or an electron in a wide orbital that is made of a band's own states is taken to move with that band's edge from r²SCAN to HSE06. The formation energies above include that change, which is 0.42 eV for the P vacancy (3+), 0.01 eV for interstitial La (2+, spin 1/2), 0.42 eV for interstitial Ag (3+), 0.21 eV for interstitial Ag (2+, spin 1/2), 0.42 eV for interstitial O (2+), 0.21 eV for interstitial O (+, spin 1/2), 0.03 eV for La on P (2+), 0.42 eV for La on P (6+), 0.01 eV for La on P (+, spin 1/2), 0.84 eV for Ag on La (2+), 0.63 eV for Ag on La (+, spin 1/2), 0.01 eV for Ag on P (+, spin 1/2), 0.42 eV for P on La (2+), 0.21 eV for P on La (+, spin 1/2), 0.01 eV for P on O (2+, spin 1/2), 0.84 eV for O on La (+), 0.84 eV for O on La (3+), 0.63 eV for O on La (2+, spin 1/2), 0.21 eV for the La vacancy (2−, spin 1/2), 0.03 eV for interstitial Ag (−), 0.03 eV for interstitial Ag (3−), 0.03 eV for La on P (2−), 0.03 eV for La on P (−, spin 1/2), 0.05 eV for Ag on P (2−), 0.04 eV for Ag on P (−, spin 1/2), 0.03 eV for P on Ag (2−), 0.42 eV for O on La (−) and 0.21 eV for O on La (2−, spin 1/2)."]}, "run_times": {"this_property": ["Our DFT code, r²SCAN single point (12 atoms, 40 k-points): 7 s on 4 vCPUs (Intel Xeon).", "Our DFT code, HSE06 single point with band energies (12 atoms, 72 k-points, bands at 3 k-points): 4.6 min on 16 vCPUs (Intel Xeon).", "Our DFT code, HSE06 single point (12 atoms, 72 k-points): 2.4 min on 16 vCPUs (Intel Xeon).", "Our DFT code, r²SCAN single point with band energies (12 atoms, 81 k-points, bands at 4 k-points): 13 s on 4 vCPUs (Intel Xeon).", "Our DFT code, r²SCAN DFPT permittivity and Born charges with their ground state (12 atoms, 45 k-points): 2.1 min on 16 vCPUs (Intel Xeon).", "Our DFT code, r²SCAN DFPT Γ-point phonons with their ground state (12 atoms, 45 k-points): 9.3 min on 16 vCPUs (Intel Xeon).", "pydefect, finite-size charge corrections, 341 runs: 1 to 3 s each on 4 vCPUs, summing to 13 min.", "Its runs, timed or not, include those on the perfect crystal, and any on an element, but not those behind its hull of competing phases."]}}